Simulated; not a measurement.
{"formula": "Cs2AgNp3S8", "space_group": "P1", "property": "effective masses", "method": {"name": "r²SCAN+rVV10 without spin–orbit coupling or phonons, as the bare bands' conductivity masses, averaged over each edge's carriers at 300 K", "program": "The DFT code and BoltzTraP2 26.3.1", "known_error": "We have no test on magnets or on bands as narrow as its electrons', whose masses depend strongly on the functional, and whose real carriers often hop as small polarons."}, "notes": ["A carrier's mass is the harmonic mean over directions.", "The distance to the next band is the least at one k-point, among the states within 0.1 eV of the edge.", "A density-of-states mass is that of one band with both spins which would hold as many carriers.", "The moments are held in their order, which a real crystal may have lost at 300 K. Another order, even of nearly the same energy, can halve or double a heavy mass.", "Values are capped at 50 mₑ. A heavier mass is only rough, and the interpolation's noise can make it far too light.", "In reality an actinide's 5f bands are much changed by spin–orbit coupling and by correlation, which are left out, so the figures for any edge that is made of them are only a rough guide.", "Coordinates of k are in the reciprocal axes of the conventional cell.", "The remaining notes are on the crystal's structure and ground state.", "A partly filled 5f shell has several states in r²SCAN, and a calculation can end in one that is up to 0.1 eV per atom above the lowest, with another gap and another ranking of the magnetic orders. An order of the 5f electrons can distort a crystal far more here than it really does: in our tests it strained a cubic one by 3.5%.", "The ground state's moments on neptunium are the spins alone, without the orbital moments that spin–orbit coupling brings. The real moments on neptunium, and their order, may be quite different, or they may vanish.", "r²SCAN puts the filled 5f levels of neptunium too high and the empty ones too low, so the real gap may be much wider than r²SCAN's.", "r²SCAN+rVV10 can choose the wrong magnetic order, or give one to a crystal that really has none."], "caution": "Some of these results are doubtful; see the notes after them.", "values": {"electron_mass_mₑ": 4.5, "electron_masses_by_direction_mₑ": {"at 13° from [110]": 2.0, "at 18° from b": 6.5, "at 2° from the normal to the ab plane": "over 50"}, "electron_density_of_states_mass_mₑ": 5.4, "effective_density_of_conduction_states_at_300_K_per_cm3": 3.2e+20, "conduction_bottom_at": "near k = (0.38, 0.23, −0.28)", "distance_to_the_next_conduction_band_of_its_spin_eV": 0.06, "distance_to_the_conduction_bottom_of_the_other_spin_eV": 1.02, "hole_mass_mₑ": 1.7, "hole_masses_by_direction_mₑ": {"at 15° from the normal to the ac plane": 0.87, "at 2° from a": 1.8, "normal to the ab plane": "over 50"}, "hole_density_of_states_mass_mₑ": 1.8, "effective_density_of_valence_states_at_300_K_per_cm3": 6e+19, "valence_top_at": "zone-boundary point k = (0.5, −0.5, 0.5)", "distance_to_the_next_valence_band_of_its_spin_eV": 0.07, "distance_to_the_valence_top_of_the_other_spin_eV": 0.23}, "structure": {"cell": {"a": 7.867, "b": 7.933, "c": 8.473, "alpha": 102.9, "beta": 91.32, "gamma": 118.75}, "sites": [["Cs", "1a", 0, 0, 0], ["Cs", "1a", 0.3343, 0.6759, 0.0115], ["Ag", "1a", 0.4736, 0.9148, 0.5204], ["Np", "1a", 0.4178, 0.3434, 0.5028], ["Np", "1a", 0.9125, 0.838, 0.4931], ["Np", "1a", 0.9142, 0.3439, 0.5006], ["S", "1a", 0.0998, 0.7174, 0.6675], ["S", "1a", 0.112, 0.2303, 0.6781], ["S", "1a", 0.1957, 0.4246, 0.3264], ["S", "1a", 0.2235, 0.9575, 0.3341], ["S", "1a", 0.612, 0.7319, 0.6661], ["S", "1a", 0.649, 0.2831, 0.6928], ["S", "1a", 0.7143, 0.4491, 0.32], ["S", "1a", 0.7391, 0.9713, 0.3183]], "relaxed_in": "r²SCAN+rVV10", "starting_structure": "a calculated one from the Alexandria database"}, "ground_state": {"method": "r²SCAN+rVV10", "program": "dft", "energy_above_hull_meV_per_atom": 100, "magnetic_order": "ferromagnetic", "kind_of_order_is_decided_in_this_method": false}, "notes_on_the_results": {"notes": ["Electrons, whose edge lies at a point near k = (0.38, 0.23, −0.28): 1.98 mₑ at 13° from [110], 6.49 at 18° from b and 84 at 2° from the normal to the ab plane, with a harmonic mean of 4.47. Their density-of-states mass, that of one band with both spins which would hold as many carriers as all their valleys do, is 5.43 mₑ. At the edge's own wavevector, the next band of its spin lies 0.25 eV higher. Among the states within 0.1 eV of the edge, that vertical distance falls to about 0.06 eV. The other spin's edge lies about 1.02 eV higher.", "Holes, whose edge lies at the zone-boundary point k = (0.5, −0.5, 0.5): 0.87 mₑ at 15° from the normal to the ac plane, 1.78 at 2° from a and 93 normal to the ab plane, with a harmonic mean of 1.74. Their density-of-states mass, that of one band with both spins which would hold as many carriers as all their valleys do, is 1.80 mₑ. At the edge's own wavevector, the next band of its spin lies 0.16 eV lower. Among the states within 0.1 eV of the edge, that vertical distance falls to about 0.07 eV. The other spin's edge lies about 0.23 eV lower.", "The gap of these bands, 0.42 eV, is well under HSE06's, 0.86, so their edges may be other states than the real ones, or have other shapes.", "The remaining notes are on the crystal's structure and ground state.", "The crystal's relaxation began in space group R3m with 14 atoms in the primitive cell, and didn't keep that symmetry.", "The magnetic order is undecided, since an order that lay near or below parallel spins in rougher runs has no final run on this structure."]}, "run_times": {"this_property": ["r²SCAN+rVV10 single point with band energies, 6 runs (14 atoms, 100 k-points, spin-polarised): from 17 min (bands at 61 k-points) to 28 min (bands at 320 k-points) on 16 vCPUs (Intel Xeon), summing to 2.2 h.", "BoltzTraP2, band interpolation and Boltzmann transport (14 atoms, 11 bands, 587 irreducible k-points): 6 s on 4 vCPUs (Intel Xeon).", "Together these used 36 vCPU-hours."]}}